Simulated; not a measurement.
{"formula": "Mg3PtIn3Ge2", "space_group": "P-62m", "property": "orbital make-up of the electronic states", "method": {"name": "r²SCAN, with Löwdin's projections of the states", "program": "our DFT code", "known_error": "In our tests on 61 crystals, our DFT code and VASP agreed within 0.05 eV on a centre and 1 point on a share nine times in ten, but another choice of orbitals often changes a share by 10 to 60% of itself, and typically moves a centre by 0.1 eV, or by 0.3 for an early metal's d and 0.7 for a metal's p."}, "notes": ["Our DFT code projects the states on free atoms' orbitals, made orthogonal by Löwdin's method, and our own script averages over energy, so counts and shares are approximate.", "A shell's centre is the mean energy of the middle 80% of its filled states, over all its element's atoms, and its marks are the means around their 10% and 90% points. Its count includes its share of the bonds, so a formally empty shell has one too.", "Energies are from the Fermi level, and states are counted down to −12 eV, or −17 for In 5s, In 5p, Ge 4s and Ge 4p. A shell may have gaps between its marks, so its centre is a mean and needn't be a level. Weight in a distant band can pull a mark far out, and the centre too.", "Densities of states are of both spins, and are converged to about 5%, except beside narrow peaks and in dips. Those at the Fermi level are averaged over about 0.1 eV, so beside a steep edge they take in its tail.", "The rest of the states lies in shells that aren't named, such as most elements' outer s, or in no orbital, as between the atoms. Most metals' empty p shells aren't projected on, so their neighbours' counts and shares take in part of that weight.", "These states are calculated without spin–orbit coupling, which would split In 5p and Pt 5d."], "values": {"filled_shells": {"Pt 5d": {"electrons_per_atom": 9.1, "centre_eV": -3.85, "lower_mark_eV": -5.1, "upper_mark_eV": -2.6}, "In 5s": {"electrons_per_atom": 1.2, "centre_eV": -6.26, "lower_mark_eV": -10.0, "upper_mark_eV": -1.6}, "In 5p": {"electrons_per_atom": 2.4, "centre_eV": -4.0, "lower_mark_eV": -9.0, "upper_mark_eV": -0.9}, "Ge 4s": {"electrons_per_atom": 1.5, "centre_eV": -8.58, "lower_mark_eV": -10.5, "upper_mark_eV": -3.6}, "Ge 4p": {"electrons_per_atom": 3.6, "centre_eV": -2.85, "lower_mark_eV": -6.4, "upper_mark_eV": -0.6}}, "states_at_the_fermi_level_per_eV_per_atom": 0.15, "mean_states_per_eV_per_atom_in_ranges_from_the_fermi_level": {"−1.5 to 0 eV": 0.33, "−0.3 to 0 eV": 0.2, "0 to 0.3 eV": 0.13, "0 to 1.5 eV": 0.29}, "shares_at_the_fermi_level_percent": {"Ge 4p": 49, "In 5p": 28, "In 5s": 6, "Pt 5d": 3, "Ge 4s": 1, "the rest": 13}, "states_at_the_fermi_level_per_eV_per_atom_of_its_element": {"Pt 5d": 0.04, "In 5s": 0.028, "In 5p": 0.13, "Ge 4s": 0.007, "Ge 4p": 0.34}}, "structure": {"cell": {"a": 7.209, "c": 4.11}, "sites": [["Mg", "3f", 0.387, 0, 0], ["Pt", "1a", 0, 0, 0], ["In", "3g", 0.7429, 0, 0.5], ["Ge", "2d", "1/3", "2/3", 0.5]], "relaxed_in": "r²SCAN", "starting_structure": "a calculated one from the Alexandria database"}, "ground_state": {"method": "r²SCAN", "program": "our DFT code", "energy_above_hull_meV_per_atom": 70, "magnetic_order": "none"}, "notes_on_the_results": {"notes": ["Within 1.5 eV of the Fermi level the density of states, per eV and atom and averaged over about 0.1 eV, is highest (0.46) at +1.15 eV. Within 1.5 eV of the Fermi level it is lowest (0.12) at +0.20 eV."]}, "run_times": {"this_property": ["Our DFT code, r²SCAN single point with density of states (9 atoms, 324 k-points, 1,936-point k-mesh for the density of states): 21 s on 16 vCPUs (AMD EPYC)."]}}